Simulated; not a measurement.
{"formula": "Cs2ZrBr4Cl2", "space_group": "C2/m", "property": "spin–orbit splittings at the band edges", "method": {"name": "r²SCAN with spin–orbit coupling", "program": "dft", "known_error": "In our tests on 11 semiconductors with no atom heavier than tellurium, r²SCAN's split-off energies were typically 5% under the measured ones (in Carrier and Wei, arXiv:cond-mat/0403409), while its gaps are usually too narrow, and its spin splittings have had only one test against measurement (Sakano et al., arXiv:1205.3005)."}, "notes": ["The bands, and so the gap, were made self-consistent with spin–orbit coupling, with no atom moved.", "The crystal has an inversion, which with time reversal keeps every level twofold, so no band's spins are split.", "Coordinates of k are in the reciprocal axes of the conventional cell.", "The remaining notes are on the crystal's structure and ground state.", "The gap of a halide in r²SCAN+rVV10 is typically 25 to 35% too narrow, by our tests."], "values": {"r²SCAN_gap_without_the_coupling_eV": 3.22, "r²SCAN_gap_with_the_coupling_eV": 3.19, "valence_top_at": "near k = (0.61, 0, 0.31)", "conduction_bottom_at": "zone-boundary point k = (1, 0, 0.5)", "valence_spin_splitting_meV": 0, "valence_spin_splitting_coefficient_α_eV_Å": 0, "conduction_spin_splitting_meV": 0, "conduction_spin_splitting_coefficient_α_eV_Å": 0}, "structure": {"cell": {"a": 12.853, "b": 7.536, "c": 6.154, "beta": 88.54}, "sites": [["Cs", "4i", 0.3313, 0, 0.2614], ["Zr", "2a", 0, 0, 0], ["Br", "8j", 0.0849, 0.2489, 0.2385], ["Cl", "4i", 0.1579, 0, 0.7638]], "relaxed_in": "r²SCAN+rVV10", "starting_structure": "a calculated one from the Alexandria database"}, "ground_state": {"method": "r²SCAN+rVV10", "program": "dft", "energy_above_hull_meV_per_atom": 16, "magnetic_order": "none"}, "notes_on_the_results": {"notes": ["Without the coupling, neither edge is a threefold level that lies clear of the other bands, so no split-off energy is given."]}, "run_times": {"this_property": ["r²SCAN single point, 2 runs (9 atoms): 10 s (30 k-points) and 24 s (120 k-points) on 4 vCPUs (Intel Xeon).", "r²SCAN single point with band energies, 3 runs (9 atoms, 30 k-points): from 14 s (bands at 20 k-points) to 29 s (bands at 79 k-points) on 4 vCPUs (Intel Xeon), summing to 70 s.", "r²SCAN+SOC single point with band energies (9 atoms, 30 k-points, with a search for the band edges over many further k-points): 14 s on 16 vCPUs (Intel Xeon).", "Together these used 11 vCPU-minutes."]}}